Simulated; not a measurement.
{"formula": "Ca4ZnIn2", "space_group": "R-3m", "property": "Bader charges", "method": {"name": "r²SCAN, with Bader's analysis of the density", "program": "our DFT code", "known_error": "In our tests on over 100 crystals, our DFT code's and VASP's mean charges of an element differed by 0.01 e in the median, and by about 0.3 e at most, in perchlorates, where our DFT code's match a calculation with all the electrons."}, "notes": ["A Bader charge is not an oxidation state: in a salt it's usually smaller, and in an alloy it also counts how the atoms share the space.", "Our own script averages the atoms' charges, and gives any maximum of the density on a bond between two like atoms of a non-metal or metalloid to those atoms.", "Electrons between the atoms, as in an electride, count as an atom's unless the density has a maximum there."], "caution": "The crystal's structure or ground state is in some doubt; see the notes after the results.", "values": {"mean_charges_e": {"Ca": 1.3, "Zn": -0.96, "In": -2.11}, "mean_basin_volumes_Å3": {"Ca": 17.5, "Zn": 32.0, "In": 57.5}}, "structure": {"cell": {"a": 5.334, "c": 26.418}, "sites": [["Ca", "6c", 0, 0, 0.1239], ["Ca", "6c", 0, 0, 0.3737], ["Zn", "3a", 0, 0, 0], ["In", "6c", 0, 0, 0.2509]], "relaxed_in": "r²SCAN", "starting_structure": "a calculated one from the Alexandria database"}, "ground_state": {"method": "r²SCAN", "program": "our DFT code", "energy_above_hull_meV_per_atom": 79, "magnetic_order": "ferromagnetic", "kind_of_order_is_decided_in_this_method": false}, "notes_on_the_results": {"notes": ["The remaining notes are on the crystal's structure and ground state.", "The magnetic order is undecided, since a rougher run with opposed spins, which are slight within the atomic spheres, ended near or below parallel spins and wasn't followed up. DFT often gives a metal weak moments that the real one lacks, so this one's may not be real."]}, "run_times": {"this_property": ["Our DFT code, r²SCAN single point with Bader charges (7 atoms, 500 k-points, spin-polarised): 23 s on 16 vCPUs (AMD EPYC)."]}}